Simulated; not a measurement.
{"formula": "NaLi2PO4", "space_group": "Pnma", "property": "electric field gradients and quadrupole couplings", "method": {"name": "r²SCAN", "program": "dft", "known_error": "In our tests on 74 crystals, 83 quadrupole couplings of various elements lay typically 10% from the measured ones, and within 25% four times in five, though small ones can be far off."}, "notes": ["The gradients are for atoms at rest. Vzz is the tensor's principal value of largest size. A coupling is the size of eQVzz/h, for the isotope's tabulated quadrupole moment Q (Stone, IAEA, INDC(NDS)-0833, 2021). A site's number counts its element's sites in the structure's order.", "The remaining notes are on the crystal's structure and ground state.", "The gap in r²SCAN is typically 20 to 30% too narrow, by our tests."], "values": {"sites": {"Na": {"Vzz_1e21_V_per_m2": -1.43, "asymmetry": 0.62, "Vzz_axis": "along b", "isotope": "23Na", "quadrupole_coupling_size_MHz": 3.59, "highest_NQR_line_MHz": 1.91}, "Li": {"Vzz_1e21_V_per_m2": 0.084, "asymmetry": 0.77, "isotope": "7Li", "quadrupole_coupling_size_MHz": 0.082, "highest_NQR_line_MHz": 0.045}, "P": {"Vzz_1e21_V_per_m2": 0.34, "asymmetry": 0.35}, "O1": {"Vzz_1e21_V_per_m2": 8.11, "asymmetry": 0.05, "isotope": "17O", "quadrupole_coupling_size_MHz": 5.02, "highest_NQR_line_MHz": 1.5}, "O2": {"Vzz_1e21_V_per_m2": 8.02, "asymmetry": 0.05, "isotope": "17O", "quadrupole_coupling_size_MHz": 4.96, "highest_NQR_line_MHz": 1.49}, "O3": {"Vzz_1e21_V_per_m2": 8.44, "asymmetry": 0.03, "isotope": "17O", "quadrupole_coupling_size_MHz": 5.22, "highest_NQR_line_MHz": 1.57}}}, "structure": {"cell": {"a": 9.944, "b": 6.867, "c": 4.899}, "sites": [["Na", "4c", 0.1122, 0.25, 0.2389], ["Li", "8d", 0.1558, 0.0004, 0.7092], ["P", "4c", 0.4027, 0.25, 0.7023], ["O", "4c", 0.0562, 0.25, 0.7428], ["O", "4c", 0.3804, 0.25, 0.3888], ["O", "8d", 0.1618, 0.5657, 0.3251]], "relaxed_in": "r²SCAN", "starting_structure": "a measured one from the Crystallography Open Database"}, "ground_state": {"method": "r²SCAN", "program": "dft", "energy_above_hull_meV_per_atom": 0, "magnetic_order": "none"}, "run_times": {"this_property": ["r²SCAN single point with electric field gradients (32 atoms, 120 k-points): 7 s on 16 vCPUs (AMD EPYC)."]}}